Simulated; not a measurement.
{"formula": "Sr3Ru2O7", "space_group": "Ccce", "property": "magnetic moments under pressure", "method": {"name": "r²SCAN, from cells of slightly less and more volume with the shape and atoms relaxed, at 0 K", "program": "dft", "known_error": "In our tests of r²SCAN on three strongly magnetic metals, the net moment's fall with pressure was within 12% of the measured one in two of them, but three times too small in YFe₂, and in 29 crystals whose d ln m/d ln V was 1 or more, another meta-GGA found no magnetic order in half, and typically differed by a factor of two in the rest."}, "notes": ["The remaining notes are on the crystal's structure and ground state.", "Without a U, r²SCAN can turn an insulating oxide or halide with moments into a metal.", "r²SCAN can give a metal moments that are too large, or that the real one lacks, and can choose the wrong order."], "caution": "The crystal's structure or ground state is in some doubt; see the notes after the results.", "structure": {"origin_choice": 2, "cell": {"a": 5.531, "b": 20.583, "c": 5.531}, "sites": [["Sr", "4a", 0, 0.25, 0.25], ["Sr", "8f", 0, 0.0644, 0.25], ["Ru", "8f", 0, 0.6531, 0.25], ["O", "4b", 0, 0.25, 0.75], ["O", "8f", 0, 0.5555, 0.25], ["O", "16i", 0.2142, 0.154, 0.036]], "relaxed_in": "r²SCAN", "starting_structure": "a calculated one from the Materials Project"}, "values": {"log_moment_slope_with_log_volume": 0.07, "hydrostatic_bulk_modulus_GPa": 155}, "ground_state": {"method": "r²SCAN", "program": "dft", "energy_above_hull_meV_per_atom": 0, "magnetic_order": "ferromagnetic", "kind_of_order_is_decided_in_this_method": false}, "notes_on_the_results": {"notes": ["With 2% less and more volume (steps of 0.02 in ln V), and the shape and atoms relaxed, in the same magnetic order, the pressure changes by +3.26 and −2.95 GPa, which is a bulk modulus of 155 GPa. Each 1% of volume changes a by 0.36%, b by 0.28% and c by 0.36%.", "The integral of the spin density's size, which is 0.34 μB per atom, changes by −0.13% when squeezed and by +0.14% when stretched, so d ln m/d ln V is 0.07. The net moment doesn't change.", "The remaining notes are on the crystal's structure and ground state.", "The magnetic order is undecided, since the lowest states are too close to rank with confidence.", "The ground state leaves out spin–orbit coupling, which is strong on Ru, and can change or remove the moments, and with them the order and any gap."]}, "run_times": {"this_property": ["r²SCAN relaxation in a fixed cell, 8 runs (24 atoms, 270 k-points, spin-polarised): from 83 s (4 steps) to 6.7 min (6 steps) on 16 vCPUs, summing to 30 min."]}}